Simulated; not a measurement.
{"formula": "SrBi2F8", "space_group": "C2/m", "property": "elastic stiffness", "method": {"name": "r²SCAN, from the stresses under strains of about 1% with the atoms relaxed, at 0 K", "program": "dft", "known_error": "In our tests of r²SCAN on semiconductors and insulators without moments, the bulk modulus was typically 6% from the measured one (167 crystals), and the shear modulus 4%, mostly too high (57)."}, "notes": ["The constants are the independent ones, in Voigt's notation, with x along a and y in the plane of a and b.", "The values leave out spin–orbit coupling.", "The remaining notes are on the crystal's structure and ground state.", "Without spin–orbit coupling, the gap in r²SCAN of a compound of Pb, Bi or Po can be far wider than the real one, as it is in PbTe and Bi₂Te₃.", "With spin–orbit coupling a gap in r²SCAN is usually too narrow, so it needn't be nearer the real one than the gap without."], "values": {"bulk_modulus_GPa": null, "shear_modulus_GPa": null, "young_modulus_GPa": null, "poisson_ratio": null, "elastically_stable": false, "elastic_constants_GPa": {"C11": 156, "C12": 51.0, "C13": 34.0, "C22": 155, "C23": 50.9, "C33": 128, "C44": 8.5, "C55": 28.3, "C66": -24.4, "C15": 2.2, "C25": 1.1, "C35": -11.1, "C46": 7.3}, "density_g_per_cm3": 6.93}, "structure": {"cell": {"a": 7.116, "b": 10.531, "c": 4.311, "beta": 102.77}, "sites": [["Sr", "2a", 0, 0, 0], ["Bi", "4h", 0, 0.3212, 0.5], ["F", "4g", 0, 0.2397, 0], ["F", "4i", 0.3652, 0, 0.1878], ["F", "8j", 0.1853, 0.134, 0.5737]], "relaxed_in": "r²SCAN", "starting_structure": "a calculated one, made by putting other elements into a structure from the Materials Project or the Crystallography Open Database and relaxing it with the learned potential PET-OMat"}, "ground_state": {"method": "r²SCAN", "program": "dft", "energy_above_hull_meV_per_atom": 29, "magnetic_order": "none"}, "notes_on_the_results": {"notes": ["The crystal is mechanically unstable, and has no moduli: a strain in the proportions ε₄ = −0.2, ε₆ = 1 lowers its energy."]}, "run_times": {"this_property": ["r²SCAN relaxation in a fixed cell for the elastic constants, 9 runs (11 atoms, 128 k-points): from 8 s (4 steps) to 19 s (7 steps) on 16 vCPUs, summing to 1.9 min."]}}